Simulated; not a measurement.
{"material": "amorphous Zn₀.₇La₀.₃O₀.₈₄N₀.₂₁ on 4H-SiC", "family": "amorphous insulators on GaN and silicon carbide", "design": {"channel": "4H-SiC", "host": "Zn", "guest": "La", "share": 0.3, "nitrogen": 0.2}, "what": "one periodic stack of amorphous Zn₀.₇La₀.₃O₀.₈₄N₀.₂₁ and 4H-SiC(0001), with two interfaces", "formula": "La17Zn40C120H24N15O55Si120", "method": "Quenched from the melt with the learned potential PET-MAD, and partly relaxed in r²SCAN with the channel's inner planes held. The barriers use this stack's line-up, HSE06 edges for the channel, and dielectric-dependent PBE0 edges for the vibrating glass. The channel is two mirrored halves, whose backs are capped with hydrogen and face each other across a gap.", "check_against_measurements": {"summary": "Barriers for holes were compared with 18 photoemission values from three groups, mostly of simple oxides on GaN. A change of insulator within one group's values was 0.63 eV off, against 1.03 eV for predicting no change, but among the metal oxides alone it was hardly better than predicting no change. Barriers for electrons failed the same check (1.6 eV off, no better than no change), and oxynitrides, the interface's own dipole and the other properties are unchecked.", "properties": {"barrier for holes": {"bar": "missed, with an error in a change of 0.63 eV, where 0.5 was allowed and predicting no change gives 1.03", "least_change_taken_as_resolved": "0.65 eV"}}, "failed": {"barrier for electrons": "an error in a change of 1.63 eV, against a bar of 0.50 and 1.60 for predicting no change"}}, "known_limit": "Against 12 measured cases on GaN and SiC, ten of this method's conduction edges were within about 0.8 eV, as often high as low. MgO's was about 3 eV too low, and that of an oxide of Al and Ti 1.5 eV too high. So a change in the barrier for electrons between insulators was no better than predicting none.", "caveats": ["By our own rule, a cell is partly crystallised if its cations' strongest Bragg peak is over half a perfect crystal's. Glassy ones have 0.15 to 0.4 of it, and some lie between.", "The hybrid's gaps of these glasses can miss those of real films by about 2 eV either way. Silica's is 9.9 eV against a measured 8.9 (Afanas'ev and Stesmans, 2000), and MgO's barriers on GaN are 2.3 eV for holes and 0.1 for electrons, against a measured 1.2 and 2.8 (Supardan and colleagues, 2019)."], "quench_ps": 13.8, "partly_crystallised": false, "strongest_bragg_peak_of_the_cations": 0.218, "barriers_ev": {"electrons": -1.292, "holes": 1.186}, "r2scan_gap_at_one_k_point_ev": 0.051, "largest_force_left_ev_angstrom": 0.388, "structure_from_learned_potential": {"lattice_angstrom": [[9.228, 5.328, 0.0], [-9.228, 5.328, 0.0], [0.0, 0.0, 48.146]], "sites_fractional": [["Si", 0.0, 0.5045, 0.5684], ["Si", 0.1668, 0.834, 0.5686], ["Si", 0.0002, 0.0004, 0.57], ["Si", 0.1658, 0.3349, 0.5697], ["Si", 0.3346, 0.6694, 0.5692], ["Si", 0.3359, 0.1672, 0.5694], ["Si", 0.5013, 0.5028, 0.5701], ["Si", 0.6684, 0.8375, 0.5693], ["Si", 0.4988, 0.9994, 0.5689], ["Si", 0.6666, 0.3351, 0.5713], ["Si", 0.8339, 0.6676, 0.5694], ["Si", 0.8356, 0.1709, 0.5695], ["C", 0.1686, 0.6687, 0.5555], ["C", 0.3339, 0.0007, 0.5557], ["C", 0.1675, 0.1675, 0.5565], ["C", 0.3344, 0.5017, 0.5565], ["C", 0.5012, 0.8348, 0.5558], ["C", 0.5015, 0.3362, 0.5568], ["C", 0.6674, 0.6692, 0.5566], ["C", 0.8348, 0.0028, 0.5564], ["C", 0.6664, 0.1682, 0.5567], ["C", 0.8313, 0.5005, 0.5561], ["C", 0.9996, 0.8342, 0.556], ["C", 0.0007, 0.3365, 0.5558], ["Si", 0.167, 0.6669, 0.5168], ["Si", 0.3334, 0.0002, 0.5169], ["Si", 0.1667, 0.1667, 0.5173], ["Si", 0.3335, 0.5001, 0.5173], ["Si", 0.5002, 0.8336, 0.5169], ["Si", 0.5004, 0.334, 0.5175], ["Si", 0.6666, 0.6669, 0.5172], ["Si", 0.8337, 0.0005, 0.5172], ["Si", 0.6666, 0.1672, 0.5174], ["Si", 0.8324, 0.4996, 0.5172], ["Si", 0.9998, 0.8335, 0.5171], ["Si", 0.0001, 0.3337, 0.517], ["C", 0.1667, 0.5, 0.5039], ["C", 0.3333, 0.8333, 0.5039], ["C", 0.1667, 1.0, 0.5039], ["C", 0.3333, 0.3333, 0.5039], ["C", 0.5, 0.6667, 0.5039], ["C", 0.5, 0.1667, 0.5039], ["C", 0.6667, 0.5, 0.5039], ["C", 0.8333, 0.8333, 0.5039], ["C", 0.6667, 1.0, 0.5039], ["C", 0.8333, 0.3333, 0.5039], ["C", 0.0, 0.6667, 0.5039], ["C", 0.0, 0.1667, 0.5039], ["Si", 0.1667, 0.5, 0.4646], ["Si", 0.3333, 0.8333, 0.4646], ["Si", 0.1667, 1.0, 0.4646], ["Si", 0.3333, 0.3333, 0.4646], ["Si", 0.5, 0.6667, 0.4646], ["Si", 0.5, 0.1667, 0.4646], ["Si", 0.6667, 0.5, 0.4646], ["Si", 0.8333, 0.8333, 0.4646], ["Si", 0.6667, 1.0, 0.4646], ["Si", 0.8333, 0.3333, 0.4646], ["Si", 0.0, 0.6667, 0.4646], ["Si", 0.0, 0.1667, 0.4646], ["C", 0.1667, 0.6667, 0.4515], ["C", 0.3333, 0.0, 0.4515], ["C", 0.1667, 0.1667, 0.4515], ["C", 0.3333, 0.5, 0.4515], ["C", 0.5, 0.8333, 0.4515], ["C", 0.5, 0.3333, 0.4515], ["C", 0.6667, 0.6667, 0.4515], ["C", 0.8333, 0.0, 0.4515], ["C", 0.6667, 0.1667, 0.4515], ["C", 0.8333, 0.5, 0.4515], ["C", 0.0, 0.8333, 0.4515], ["C", 0.0, 0.3333, 0.4515], ["Si", 0.1667, 0.6667, 0.4123], ["Si", 0.3333, 0.0, 0.4123], ["Si", 0.1667, 0.1667, 0.4123], ["Si", 0.3333, 0.5, 0.4123], ["Si", 0.5, 0.8333, 0.4123], ["Si", 0.5, 0.3333, 0.4123], ["Si", 0.6667, 0.6667, 0.4123], ["Si", 0.8333, 0.0, 0.4123], ["Si", 0.6667, 0.1667, 0.4123], ["Si", 0.8333, 0.5, 0.4123], ["Si", 0.0, 0.8333, 0.4123], ["Si", 0.0, 0.3333, 0.4123], ["C", 1.0, 0.5, 0.3993], ["C", 0.1667, 0.8333, 0.3993], ["C", 0.0, 0.0, 0.3993], ["C", 0.1667, 0.3333, 0.3993], ["C", 0.3333, 0.6667, 0.3993], ["C", 0.3333, 0.1667, 0.3993], ["C", 0.5, 0.5, 0.3993], ["C", 0.6667, 0.8333, 0.3993], ["C", 0.5, 1.0, 0.3993], ["C", 0.6667, 0.3333, 0.3993], ["C", 0.8333, 0.6667, 0.3993], ["C", 0.8333, 0.1667, 0.3993], ["Si", 1.0, 0.5, 0.36], ["Si", 0.1667, 0.8333, 0.36], ["Si", 0.0, 0.0, 0.36], ["Si", 0.1667, 0.3333, 0.36], ["Si", 0.3333, 0.6667, 0.36], ["Si", 0.3333, 0.1667, 0.36], ["Si", 0.5, 0.5, 0.36], ["Si", 0.6667, 0.8333, 0.36], ["Si", 0.5, 1.0, 0.36], ["Si", 0.6667, 0.3333, 0.36], ["Si", 0.8333, 0.6667, 0.36], ["Si", 0.8333, 0.1667, 0.36], ["C", 0.1667, 0.6667, 0.3469], ["C", 0.3333, 0.0, 0.3469], ["C", 0.1667, 0.1667, 0.3469], ["C", 0.3333, 0.5, 0.3469], ["C", 0.5, 0.8333, 0.3469], ["C", 0.5, 0.3333, 0.3469], ["C", 0.6667, 0.6667, 0.3469], ["C", 0.8333, 0.0, 0.3469], ["C", 0.6667, 0.1667, 0.3469], ["C", 0.8333, 0.5, 0.3469], ["C", 0.0, 0.8333, 0.3469], ["C", 0.0, 0.3333, 0.3469], ["H", 0.1667, 0.6667, 0.3247], ["H", 0.3333, 0.0, 0.3247], ["H", 0.1667, 0.1667, 0.3247], ["H", 0.3333, 0.5, 0.3247], ["H", 0.5, 0.8333, 0.3247], ["H", 0.5, 0.3333, 0.3247], ["H", 0.6667, 0.6667, 0.3247], ["H", 0.8333, 0.0, 0.3247], ["H", 0.6667, 0.1667, 0.3247], ["H", 0.8333, 0.5, 0.3247], ["H", 0.0, 0.8333, 0.3247], ["H", 0.0, 0.3333, 0.3247], ["Si", 0.0007, 0.5063, 0.0005], ["Si", 0.1673, 0.8368, 0.0], ["Si", 0.0014, 0.0043, 0.9987], ["Si", 0.165, 0.3377, 0.9989], ["Si", 0.3338, 0.6693, 0.9999], ["Si", 0.3331, 0.1682, 0.0006], ["Si", 0.5009, 0.5009, 0.0007], ["Si", 0.6673, 0.8366, 0.0002], ["Si", 0.4982, 0.0015, 0.9997], ["Si", 0.6659, 0.3354, 0.9959], ["Si", 0.8308, 0.6676, 0.0004], ["Si", 0.8345, 0.1705, 0.9999], ["C", 0.1688, 0.6709, 0.0133], ["C", 0.3331, 0.0016, 0.0134], ["C", 0.1658, 0.1694, 0.0129], ["C", 0.3341, 0.5027, 0.013], ["C", 0.5003, 0.8356, 0.0132], ["C", 0.5018, 0.3348, 0.0127], ["C", 0.6653, 0.6693, 0.0134], ["C", 0.8346, 0.0031, 0.0126], ["C", 0.6664, 0.1691, 0.0121], ["C", 0.8306, 0.5005, 0.0128], ["C", 0.9998, 0.8364, 0.0128], ["C", 0.9991, 0.3368, 0.0131], ["Si", 0.1671, 0.6674, 0.0523], ["Si", 0.3333, 0.0002, 0.0523], ["Si", 0.1663, 0.1671, 0.0519], ["Si", 0.3334, 0.5003, 0.052], ["Si", 0.5, 0.8337, 0.0522], ["Si", 0.501, 0.3336, 0.0518], ["Si", 0.6662, 0.667, 0.0524], ["Si", 0.8337, 0.0006, 0.052], ["Si", 0.6667, 0.1678, 0.0515], ["Si", 0.8321, 0.4992, 0.0518], ["Si", 0.0002, 0.8341, 0.052], ["Si", 0.9997, 0.3337, 0.0521], ["C", 0.1667, 0.5, 0.0653], ["C", 0.3333, 0.8333, 0.0653], ["C", 0.1667, 1.0, 0.0653], ["C", 0.3333, 0.3333, 0.0653], ["C", 0.5, 0.6667, 0.0653], ["C", 0.5, 0.1667, 0.0653], ["C", 0.6667, 0.5, 0.0653], ["C", 0.8333, 0.8333, 0.0653], ["C", 0.6667, 1.0, 0.0653], ["C", 0.8333, 0.3333, 0.0653], ["C", 0.0, 0.6667, 0.0653], ["C", 0.0, 0.1667, 0.0653], ["Si", 0.1667, 0.5, 0.1046], ["Si", 0.3333, 0.8333, 0.1046], ["Si", 0.1667, 1.0, 0.1046], ["Si", 0.3333, 0.3333, 0.1046], ["Si", 0.5, 0.6667, 0.1046], ["Si", 0.5, 0.1667, 0.1046], ["Si", 0.6667, 0.5, 0.1046], ["Si", 0.8333, 0.8333, 0.1046], ["Si", 0.6667, 1.0, 0.1046], ["Si", 0.8333, 0.3333, 0.1046], ["Si", 0.0, 0.6667, 0.1046], ["Si", 0.0, 0.1667, 0.1046], ["C", 0.1667, 0.6667, 0.1177], ["C", 0.3333, 0.0, 0.1177], ["C", 0.1667, 0.1667, 0.1177], ["C", 0.3333, 0.5, 0.1177], ["C", 0.5, 0.8333, 0.1177], ["C", 0.5, 0.3333, 0.1177], ["C", 0.6667, 0.6667, 0.1177], ["C", 0.8333, 0.0, 0.1177], ["C", 0.6667, 0.1667, 0.1177], ["C", 0.8333, 0.5, 0.1177], ["C", 0.0, 0.8333, 0.1177], ["C", 0.0, 0.3333, 0.1177], ["Si", 0.1667, 0.6667, 0.1569], ["Si", 0.3333, 0.0, 0.1569], ["Si", 0.1667, 0.1667, 0.1569], ["Si", 0.3333, 0.5, 0.1569], ["Si", 0.5, 0.8333, 0.1569], ["Si", 0.5, 0.3333, 0.1569], ["Si", 0.6667, 0.6667, 0.1569], ["Si", 0.8333, 0.0, 0.1569], ["Si", 0.6667, 0.1667, 0.1569], ["Si", 0.8333, 0.5, 0.1569], ["Si", 0.0, 0.8333, 0.1569], ["Si", 0.0, 0.3333, 0.1569], ["C", 1.0, 0.5, 0.1699], ["C", 0.1667, 0.8333, 0.1699], ["C", 0.0, 0.0, 0.1699], ["C", 0.1667, 0.3333, 0.1699], ["C", 0.3333, 0.6667, 0.1699], ["C", 0.3333, 0.1667, 0.1699], ["C", 0.5, 0.5, 0.1699], ["C", 0.6667, 0.8333, 0.1699], ["C", 0.5, 1.0, 0.1699], ["C", 0.6667, 0.3333, 0.1699], ["C", 0.8333, 0.6667, 0.1699], ["C", 0.8333, 0.1667, 0.1699], ["Si", 1.0, 0.5, 0.2092], ["Si", 0.1667, 0.8333, 0.2092], ["Si", 0.0, 0.0, 0.2092], ["Si", 0.1667, 0.3333, 0.2092], ["Si", 0.3333, 0.6667, 0.2092], ["Si", 0.3333, 0.1667, 0.2092], ["Si", 0.5, 0.5, 0.2092], ["Si", 0.6667, 0.8333, 0.2092], ["Si", 0.5, 1.0, 0.2092], ["Si", 0.6667, 0.3333, 0.2092], ["Si", 0.8333, 0.6667, 0.2092], ["Si", 0.8333, 0.1667, 0.2092], ["C", 0.1667, 0.6667, 0.2223], ["C", 0.3333, 0.0, 0.2223], ["C", 0.1667, 0.1667, 0.2223], ["C", 0.3333, 0.5, 0.2223], ["C", 0.5, 0.8333, 0.2223], ["C", 0.5, 0.3333, 0.2223], ["C", 0.6667, 0.6667, 0.2223], ["C", 0.8333, 0.0, 0.2223], ["C", 0.6667, 0.1667, 0.2223], ["C", 0.8333, 0.5, 0.2223], ["C", 0.0, 0.8333, 0.2223], ["C", 0.0, 0.3333, 0.2223], ["H", 0.1667, 0.6667, 0.2445], ["H", 0.3333, 0.0, 0.2445], ["H", 0.1667, 0.1667, 0.2445], ["H", 0.3333, 0.5, 0.2445], ["H", 0.5, 0.8333, 0.2445], ["H", 0.5, 0.3333, 0.2445], ["H", 0.6667, 0.6667, 0.2445], ["H", 0.8333, 0.0, 0.2445], ["H", 0.6667, 0.1667, 0.2445], ["H", 0.8333, 0.5, 0.2445], ["H", 0.0, 0.8333, 0.2445], ["H", 0.0, 0.3333, 0.2445], ["Zn", 0.9913, 0.8322, 0.9492], ["N", 0.6787, 0.0981, 0.7143], ["O", 0.3424, 0.4826, 0.6606], ["N", 0.0223, 0.1893, 0.6853], ["O", 0.3377, 0.6749, 0.9657], ["N", 0.5123, 0.3233, 0.825], ["Zn", 0.1477, 0.4078, 0.679], ["Zn", 0.9969, 0.6667, 0.6242], ["N", 0.1609, 0.3394, 0.9641], ["La", 0.0148, 0.843, 0.8748], ["La", 0.7872, 0.3102, 0.6768], ["O", 0.6218, 0.8729, 0.8125], ["Zn", 0.3286, 0.3368, 0.9507], ["Zn", 0.4915, 0.6782, 0.6737], ["O", 0.4724, 0.5755, 0.8525], ["N", 0.3754, 0.4529, 0.7689], ["N", 0.2517, 0.623, 0.8055], ["La", 0.2574, 0.0411, 0.8164], ["La", 0.9742, 0.1324, 0.8369], ["O", 0.8372, 0.169, 0.9653], ["Zn", 0.7154, 0.5393, 0.7504], ["N", 0.6953, 0.7534, 0.6602], ["La", 0.3515, 0.3205, 0.8721], ["Zn", 0.7118, 0.2625, 0.7385], ["Zn", 0.2019, 0.4484, 0.7828], ["Zn", 0.6176, 0.0505, 0.8181], ["O", 0.8366, 0.6032, 0.8585], ["Zn", 0.6491, 0.9496, 0.7425], ["O", 0.15, 0.3712, 0.8585], ["Zn", 0.6602, 0.4243, 0.8545], ["O", 0.0007, 0.0018, 0.6038], ["La", 0.2888, 0.952, 0.6414], ["N", 0.5799, 0.3172, 0.891], ["O", 0.5055, 0.5021, 0.9662], ["O", 0.1713, 0.8181, 0.8424], ["La", 0.9624, 0.8876, 0.7619], ["O", 0.998, 0.5138, 0.6019], ["Zn", 0.2908, 0.5433, 0.8369], ["O", 0.4933, 0.9901, 0.6031], ["O", 0.532, 0.9972, 0.8573], ["Zn", 0.6841, 0.6776, 0.6241], ["O", 0.256, 0.9132, 0.9031], ["O", 0.67, 0.8411, 0.6035], ["O", 0.4933, 0.9974, 0.9659], ["O", 0.5068, 0.512, 0.6046], ["Zn", 0.4352, 0.6512, 0.8861], ["O", 0.2644, 0.2392, 0.9153], ["Zn", 0.499, 0.67, 0.9488], ["Zn", 0.36, 0.6714, 0.7252], ["La", 0.6974, 0.5293, 0.9272], ["O", 0.9639, 0.9085, 0.8114], ["Zn", 0.4559, 0.4097, 0.7985], ["O", 0.859, 0.0378, 0.7505], ["Zn", 0.6973, 0.6381, 0.6928], ["O", 0.7112, 0.6797, 0.777], ["La", 0.4322, 0.1131, 0.929], ["O", 0.138, 0.8269, 0.7367], ["O", 0.9797, 0.3968, 0.917], ["O", 0.4413, 0.0192, 0.7939], ["O", 0.8227, 0.6727, 0.967], ["O", 0.2185, 0.0722, 0.7713], ["Zn", 0.5955, 0.261, 0.7928], ["O", 0.8329, 0.6665, 0.6033], ["O", 0.8886, 0.4181, 0.7206], ["La", 0.3617, 0.004, 0.7452], ["N", 0.4669, 0.8036, 0.7538], ["O", 0.2315, 0.1339, 0.654], ["Zn", 0.3246, 0.279, 0.7493], ["O", 0.5352, 0.6173, 0.9136], ["N", 0.5944, 0.3341, 0.7538], ["O", 0.8185, 0.9083, 0.8664], ["O", 0.1631, 0.8289, 0.602], ["La", 0.7153, 0.7348, 0.8258], ["Zn", 0.0978, 0.6544, 0.8169], ["Zn", 0.4299, 0.792, 0.7935], ["N", 0.3314, 0.1833, 0.7161], ["Zn", 0.9132, 0.2134, 0.7741], ["O", 0.2637, 0.6609, 0.8852], ["N", 0.6587, 0.4421, 0.6819], ["O", 0.9989, 0.0031, 0.9643], ["Zn", 0.509, 0.8353, 0.6245], ["N", 0.1617, 0.336, 0.6052], ["Zn", 0.174, 0.1753, 0.6193], ["La", 0.4848, 0.3421, 0.645], ["O", 0.1643, 0.0996, 0.8561], ["O", 0.6636, 0.8392, 0.9659], ["Zn", 0.8855, 0.1278, 0.7135], ["Zn", 0.6552, 0.1566, 0.6223], ["Zn", 0.5244, 0.3315, 0.71], ["O", 0.0087, 0.4417, 0.6571], ["Zn", 0.0526, 0.423, 0.7391], ["O", 0.4314, 0.828, 0.6616], ["Zn", 0.3167, 0.5064, 0.6225], ["Zn", 0.0057, 0.3583, 0.6218], ["Zn", 0.8446, 0.3528, 0.9478], ["O", 0.9553, 0.7108, 0.9166], ["O", 0.3389, 0.1618, 0.6031], ["O", 0.8367, 0.694, 0.7251], ["Zn", 0.5328, 0.6474, 0.7565], ["O", 0.1809, 0.5531, 0.7099], ["O", 0.3448, 0.6769, 0.6032], ["O", 0.1659, 0.8402, 0.966], ["Zn", 0.891, 0.4245, 0.8062], ["O", 0.7309, 0.0822, 0.6527], ["O", 0.0752, 0.2523, 0.798], ["Zn", 0.6932, 0.9765, 0.8775], ["O", 0.8309, 0.2123, 0.865], ["N", 0.6662, 0.3372, 0.9601], ["O", 0.059, 0.7699, 0.6583], ["Zn", 0.5707, 0.0003, 0.6805], ["O", 0.8388, 0.1805, 0.6034], ["O", 0.6382, 0.0401, 0.9109], ["N", 0.7658, 0.2283, 0.7973], ["O", 0.6586, 0.3277, 0.6052], ["O", 0.0061, 0.5203, 0.9672], ["O", 0.5263, 0.6457, 0.7131], ["La", 0.8776, 0.9903, 0.6474], ["Zn", 0.1859, 0.1693, 0.6927], ["La", 0.0269, 0.1966, 0.9308], ["O", 0.5251, 0.1502, 0.656], ["La", 0.02, 0.6658, 0.7021], ["O", 0.3359, 0.1691, 0.9671], ["Zn", 0.6421, 0.185, 0.8794], ["La", 0.9921, 0.452, 0.8724], ["Zn", 0.6601, 0.0012, 0.948], ["Zn", 0.334, 0.8646, 0.8705], ["La", 0.1676, 0.6765, 0.9325]]}, "structure_after_r2scan": {"lattice_angstrom": [[9.228, 5.328, 0.0], [-9.228, 5.328, 0.0], [0.0, 0.0, 48.146]], "sites_fractional": [["Si", 0.9991, 0.5021, 0.5686], ["Si", 0.1659, 0.8322, 0.5685], ["Si", 0.0001, 0.9981, 0.5691], ["Si", 0.1643, 0.3322, 0.5697], ["Si", 0.3328, 0.6667, 0.5687], ["Si", 0.3355, 0.1653, 0.5695], ["Si", 0.5006, 0.4998, 0.5693], ["Si", 0.6681, 0.8353, 0.5689], ["Si", 0.4977, 0.9977, 0.5688], ["Si", 0.6661, 0.3331, 0.5711], ["Si", 0.8345, 0.6662, 0.5691], ["Si", 0.834, 0.1673, 0.5693], ["C", 0.1671, 0.6665, 0.5556], ["C", 0.3332, 0.9991, 0.5559], ["C", 0.1676, 0.166, 0.5566], ["C", 0.3332, 0.4992, 0.5565], ["C", 0.5005, 0.833, 0.556], ["C", 0.5008, 0.3336, 0.5568], ["C", 0.6671, 0.6673, 0.5567], ["C", 0.8342, 0.0006, 0.5563], ["C", 0.6657, 0.1662, 0.5569], ["C", 0.831, 0.4987, 0.5563], ["C", 0.9994, 0.8323, 0.5558], ["C", 0.9993, 0.3341, 0.5561], ["Si", 0.1668, 0.6665, 0.5168], ["Si", 0.3333, 0.9999, 0.5169], ["Si", 0.1669, 0.1666, 0.5172], ["Si", 0.3332, 0.4996, 0.5171], ["Si", 0.5002, 0.8333, 0.5169], ["Si", 0.5004, 0.3334, 0.5173], ["Si", 0.6668, 0.6667, 0.5171], ["Si", 0.8335, 0.0002, 0.517], ["Si", 0.6666, 0.167, 0.5173], ["Si", 0.8324, 0.4994, 0.5171], ["Si", 0.9998, 0.8331, 0.5169], ["Si", 0.9999, 0.3335, 0.517], ["C", 0.1667, 0.5, 0.5039], ["C", 0.3333, 0.8333, 0.5039], ["C", 0.1667, 1.0, 0.5039], ["C", 0.3333, 0.3333, 0.5039], ["C", 0.5, 0.6667, 0.5039], ["C", 0.5, 0.1667, 0.5039], ["C", 0.6667, 0.5, 0.5039], ["C", 0.8333, 0.8333, 0.5039], ["C", 0.6667, 1.0, 0.5039], ["C", 0.8333, 0.3333, 0.5039], ["C", 0.0, 0.6667, 0.5039], ["C", 0.0, 0.1667, 0.5039], ["Si", 0.1667, 0.5, 0.4646], ["Si", 0.3333, 0.8333, 0.4646], ["Si", 0.1667, 1.0, 0.4646], ["Si", 0.3333, 0.3333, 0.4646], ["Si", 0.5, 0.6667, 0.4646], ["Si", 0.5, 0.1667, 0.4646], ["Si", 0.6667, 0.5, 0.4646], ["Si", 0.8333, 0.8333, 0.4646], ["Si", 0.6667, 1.0, 0.4646], ["Si", 0.8333, 0.3333, 0.4646], ["Si", 0.0, 0.6667, 0.4646], ["Si", 0.0, 0.1667, 0.4646], ["C", 0.1667, 0.6667, 0.4515], ["C", 0.3333, 0.0, 0.4515], ["C", 0.1667, 0.1667, 0.4515], ["C", 0.3333, 0.5, 0.4515], ["C", 0.5, 0.8333, 0.4515], ["C", 0.5, 0.3333, 0.4515], ["C", 0.6667, 0.6667, 0.4515], ["C", 0.8333, 0.0, 0.4515], ["C", 0.6667, 0.1667, 0.4515], ["C", 0.8333, 0.5, 0.4515], ["C", 0.0, 0.8333, 0.4515], ["C", 0.0, 0.3333, 0.4515], ["Si", 0.1667, 0.6667, 0.4123], ["Si", 0.3333, 0.0, 0.4123], ["Si", 0.1667, 0.1667, 0.4123], ["Si", 0.3333, 0.5, 0.4123], ["Si", 0.5, 0.8333, 0.4123], ["Si", 0.5, 0.3333, 0.4123], ["Si", 0.6667, 0.6667, 0.4123], ["Si", 0.8333, 0.0, 0.4123], ["Si", 0.6667, 0.1667, 0.4123], ["Si", 0.8333, 0.5, 0.4123], ["Si", 0.0, 0.8333, 0.4123], ["Si", 0.0, 0.3333, 0.4123], ["C", 1.0, 0.5, 0.3993], ["C", 0.1667, 0.8333, 0.3993], ["C", 0.0, 0.0, 0.3993], ["C", 0.1667, 0.3333, 0.3993], ["C", 0.3333, 0.6667, 0.3993], ["C", 0.3333, 0.1667, 0.3993], ["C", 0.5, 0.5, 0.3993], ["C", 0.6667, 0.8333, 0.3993], ["C", 0.5, 1.0, 0.3993], ["C", 0.6667, 0.3333, 0.3993], ["C", 0.8333, 0.6667, 0.3993], ["C", 0.8333, 0.1667, 0.3993], ["Si", 1.0, 0.5, 0.36], ["Si", 0.1667, 0.8333, 0.36], ["Si", 0.0, 0.0, 0.36], ["Si", 0.1667, 0.3333, 0.36], ["Si", 0.3333, 0.6667, 0.36], ["Si", 0.3333, 0.1667, 0.36], ["Si", 0.5, 0.5, 0.36], ["Si", 0.6667, 0.8333, 0.36], ["Si", 0.5, 1.0, 0.36], ["Si", 0.6667, 0.3333, 0.36], ["Si", 0.8333, 0.6667, 0.36], ["Si", 0.8333, 0.1667, 0.36], ["C", 0.1667, 0.6667, 0.3469], ["C", 0.3333, 0.0, 0.3469], ["C", 0.1667, 0.1667, 0.3469], ["C", 0.3333, 0.5, 0.3469], ["C", 0.5, 0.8333, 0.3469], ["C", 0.5, 0.3333, 0.3469], ["C", 0.6667, 0.6667, 0.3469], ["C", 0.8333, 0.0, 0.3469], ["C", 0.6667, 0.1667, 0.3469], ["C", 0.8333, 0.5, 0.3469], ["C", 0.0, 0.8333, 0.3469], ["C", 0.0, 0.3333, 0.3469], ["H", 0.1667, 0.6667, 0.3247], ["H", 0.3333, 0.0, 0.3247], ["H", 0.1667, 0.1667, 0.3247], ["H", 0.3333, 0.5, 0.3247], ["H", 0.5, 0.8333, 0.3247], ["H", 0.5, 0.3333, 0.3247], ["H", 0.6667, 0.6667, 0.3247], ["H", 0.8333, 0.0, 0.3247], ["H", 0.6667, 0.1667, 0.3247], ["H", 0.8333, 0.5, 0.3247], ["H", 0.0, 0.8333, 0.3247], ["H", 0.0, 0.3333, 0.3247], ["Si", 0.0003, 0.5038, 0.0006], ["Si", 0.1676, 0.8342, 0.9997], ["Si", 0.0008, 0.0007, 0.999], ["Si", 0.1648, 0.3355, 0.999], ["Si", 0.3339, 0.6676, 0.9998], ["Si", 0.3326, 0.1661, 0.0008], ["Si", 0.5008, 0.4989, 0.0009], ["Si", 0.6671, 0.8345, 0.0002], ["Si", 0.4984, 0.9997, 0.9999], ["Si", 0.6652, 0.333, 0.9966], ["Si", 0.8304, 0.6652, 0.0006], ["Si", 0.8341, 0.1676, 0.0003], ["C", 0.1683, 0.6685, 0.013], ["C", 0.3326, 0.9993, 0.0132], ["C", 0.1651, 0.1667, 0.0129], ["C", 0.3336, 0.5006, 0.0128], ["C", 0.5, 0.8338, 0.0131], ["C", 0.5006, 0.3326, 0.0129], ["C", 0.6652, 0.6672, 0.0134], ["C", 0.8344, 0.0006, 0.0126], ["C", 0.6662, 0.1667, 0.0122], ["C", 0.8306, 0.4986, 0.0129], ["C", 0.9998, 0.8335, 0.0126], ["C", 0.9985, 0.3347, 0.013], ["Si", 0.1673, 0.6673, 0.0522], ["Si", 0.3333, 0.9998, 0.0522], ["Si", 0.1662, 0.1668, 0.052], ["Si", 0.3334, 0.5001, 0.052], ["Si", 0.5, 0.8334, 0.0522], ["Si", 0.501, 0.3334, 0.052], ["Si", 0.6663, 0.6668, 0.0524], ["Si", 0.8338, 0.0003, 0.052], ["Si", 0.6668, 0.1675, 0.0517], ["Si", 0.8323, 0.4991, 0.0519], ["Si", 0.0004, 0.8337, 0.052], ["Si", 0.9998, 0.3335, 0.0521], ["C", 0.1667, 0.5, 0.0653], ["C", 0.3333, 0.8333, 0.0653], ["C", 0.1667, 1.0, 0.0653], ["C", 0.3333, 0.3333, 0.0653], ["C", 0.5, 0.6667, 0.0653], ["C", 0.5, 0.1667, 0.0653], ["C", 0.6667, 0.5, 0.0653], ["C", 0.8333, 0.8333, 0.0653], ["C", 0.6667, 1.0, 0.0653], ["C", 0.8333, 0.3333, 0.0653], ["C", 0.0, 0.6667, 0.0653], ["C", 0.0, 0.1667, 0.0653], ["Si", 0.1667, 0.5, 0.1046], ["Si", 0.3333, 0.8333, 0.1046], ["Si", 0.1667, 1.0, 0.1046], ["Si", 0.3333, 0.3333, 0.1046], ["Si", 0.5, 0.6667, 0.1046], ["Si", 0.5, 0.1667, 0.1046], ["Si", 0.6667, 0.5, 0.1046], ["Si", 0.8333, 0.8333, 0.1046], ["Si", 0.6667, 1.0, 0.1046], ["Si", 0.8333, 0.3333, 0.1046], ["Si", 0.0, 0.6667, 0.1046], ["Si", 0.0, 0.1667, 0.1046], ["C", 0.1667, 0.6667, 0.1177], ["C", 0.3333, 0.0, 0.1177], ["C", 0.1667, 0.1667, 0.1177], ["C", 0.3333, 0.5, 0.1177], ["C", 0.5, 0.8333, 0.1177], ["C", 0.5, 0.3333, 0.1177], ["C", 0.6667, 0.6667, 0.1177], ["C", 0.8333, 0.0, 0.1177], ["C", 0.6667, 0.1667, 0.1177], ["C", 0.8333, 0.5, 0.1177], ["C", 0.0, 0.8333, 0.1177], ["C", 0.0, 0.3333, 0.1177], ["Si", 0.1667, 0.6667, 0.1569], ["Si", 0.3333, 0.0, 0.1569], ["Si", 0.1667, 0.1667, 0.1569], ["Si", 0.3333, 0.5, 0.1569], ["Si", 0.5, 0.8333, 0.1569], ["Si", 0.5, 0.3333, 0.1569], ["Si", 0.6667, 0.6667, 0.1569], ["Si", 0.8333, 0.0, 0.1569], ["Si", 0.6667, 0.1667, 0.1569], ["Si", 0.8333, 0.5, 0.1569], ["Si", 0.0, 0.8333, 0.1569], ["Si", 0.0, 0.3333, 0.1569], ["C", 1.0, 0.5, 0.1699], ["C", 0.1667, 0.8333, 0.1699], ["C", 0.0, 0.0, 0.1699], ["C", 0.1667, 0.3333, 0.1699], ["C", 0.3333, 0.6667, 0.1699], ["C", 0.3333, 0.1667, 0.1699], ["C", 0.5, 0.5, 0.1699], ["C", 0.6667, 0.8333, 0.1699], ["C", 0.5, 1.0, 0.1699], ["C", 0.6667, 0.3333, 0.1699], ["C", 0.8333, 0.6667, 0.1699], ["C", 0.8333, 0.1667, 0.1699], ["Si", 1.0, 0.5, 0.2092], ["Si", 0.1667, 0.8333, 0.2092], ["Si", 0.0, 0.0, 0.2092], ["Si", 0.1667, 0.3333, 0.2092], ["Si", 0.3333, 0.6667, 0.2092], ["Si", 0.3333, 0.1667, 0.2092], ["Si", 0.5, 0.5, 0.2092], ["Si", 0.6667, 0.8333, 0.2092], ["Si", 0.5, 1.0, 0.2092], ["Si", 0.6667, 0.3333, 0.2092], ["Si", 0.8333, 0.6667, 0.2092], ["Si", 0.8333, 0.1667, 0.2092], ["C", 0.1667, 0.6667, 0.2223], ["C", 0.3333, 0.0, 0.2223], ["C", 0.1667, 0.1667, 0.2223], ["C", 0.3333, 0.5, 0.2223], ["C", 0.5, 0.8333, 0.2223], ["C", 0.5, 0.3333, 0.2223], ["C", 0.6667, 0.6667, 0.2223], ["C", 0.8333, 0.0, 0.2223], ["C", 0.6667, 0.1667, 0.2223], ["C", 0.8333, 0.5, 0.2223], ["C", 0.0, 0.8333, 0.2223], ["C", 0.0, 0.3333, 0.2223], ["H", 0.1667, 0.6667, 0.2445], ["H", 0.3333, 0.0, 0.2445], ["H", 0.1667, 0.1667, 0.2445], ["H", 0.3333, 0.5, 0.2445], ["H", 0.5, 0.8333, 0.2445], ["H", 0.5, 0.3333, 0.2445], ["H", 0.6667, 0.6667, 0.2445], ["H", 0.8333, 0.0, 0.2445], ["H", 0.6667, 0.1667, 0.2445], ["H", 0.8333, 0.5, 0.2445], ["H", 0.0, 0.8333, 0.2445], ["H", 0.0, 0.3333, 0.2445], ["Zn", 0.9912, 0.8242, 0.9492], ["N", 0.6637, 0.067, 0.7155], ["O", 0.3543, 0.479, 0.6595], ["N", 0.0478, 0.2133, 0.6979], ["O", 0.3372, 0.6716, 0.9654], ["N", 0.5005, 0.3033, 0.8252], ["Zn", 0.1611, 0.4061, 0.674], ["Zn", 0.9971, 0.663, 0.6238], ["N", 0.1606, 0.3348, 0.9639], ["La", 0.0107, 0.823, 0.8751], ["La", 0.7808, 0.2961, 0.6797], ["O", 0.6648, 0.8989, 0.81], ["Zn", 0.3296, 0.334, 0.9507], ["Zn", 0.4976, 0.6789, 0.6724], ["O", 0.4728, 0.5683, 0.8509], ["N", 0.3567, 0.4237, 0.7685], ["N", 0.2453, 0.6049, 0.8066], ["La", 0.2552, 0.0201, 0.8173], ["La", 0.9714, 0.1112, 0.8369], ["O", 0.8357, 0.1644, 0.9654], ["Zn", 0.7157, 0.5188, 0.7494], ["N", 0.6993, 0.7449, 0.6591], ["La", 0.3463, 0.3076, 0.8723], ["Zn", 0.7186, 0.2337, 0.7446], ["Zn", 0.1994, 0.4294, 0.7863], ["Zn", 0.608, 0.0435, 0.8186], ["O", 0.8417, 0.5779, 0.8564], ["Zn", 0.627, 0.879, 0.7327], ["O", 0.1372, 0.3468, 0.857], ["Zn", 0.6543, 0.4073, 0.8547], ["O", 0.0012, 0.9978, 0.6032], ["La", 0.2852, 0.9464, 0.6409], ["N", 0.5744, 0.3011, 0.8905], ["O", 0.5051, 0.4984, 0.9663], ["O", 0.1651, 0.7971, 0.8424], ["La", 0.967, 0.8612, 0.7612], ["O", 0.9962, 0.5079, 0.6024], ["Zn", 0.2797, 0.5403, 0.8416], ["O", 0.4924, 0.9891, 0.6033], ["O", 0.527, 0.9761, 0.8568], ["Zn", 0.6781, 0.6658, 0.6227], ["O", 0.2551, 0.8926, 0.9031], ["O", 0.6696, 0.8376, 0.6037], ["O", 0.4943, 0.9961, 0.9658], ["O", 0.5044, 0.505, 0.6042], ["Zn", 0.4497, 0.6494, 0.8857], ["O", 0.266, 0.2298, 0.9155], ["Zn", 0.5008, 0.6672, 0.9492], ["Zn", 0.352, 0.6468, 0.7275], ["La", 0.6941, 0.518, 0.9287], ["O", 0.9656, 0.896, 0.8111], ["Zn", 0.4362, 0.3908, 0.8002], ["O", 0.8409, 0.9832, 0.7486], ["Zn", 0.7034, 0.6328, 0.6918], ["O", 0.702, 0.6477, 0.7779], ["La", 0.4201, 0.0988, 0.9298], ["O", 0.1438, 0.8082, 0.7369], ["O", 0.9717, 0.3846, 0.9164], ["O", 0.422, 0.9728, 0.7956], ["O", 0.8228, 0.6676, 0.967], ["O", 0.2164, 0.0547, 0.7723], ["Zn", 0.5937, 0.2723, 0.7927], ["O", 0.8355, 0.666, 0.6033], ["O", 0.896, 0.3897, 0.7265], ["La", 0.3712, 0.9831, 0.7462], ["N", 0.4588, 0.7717, 0.7563], ["O", 0.223, 0.1277, 0.6549], ["Zn", 0.3165, 0.2459, 0.7506], ["O", 0.5408, 0.6141, 0.914], ["N", 0.5891, 0.3137, 0.7521], ["O", 0.8219, 0.8959, 0.8661], ["O", 0.1616, 0.8266, 0.6021], ["La", 0.7137, 0.7255, 0.8248], ["Zn", 0.0882, 0.634, 0.8174], ["Zn", 0.4197, 0.7847, 0.7947], ["N", 0.3337, 0.1558, 0.717], ["Zn", 0.8202, 0.0924, 0.7773], ["O", 0.2659, 0.6383, 0.8812], ["N", 0.6566, 0.4321, 0.6837], ["O", 0.9985, 0.9963, 0.9644], ["Zn", 0.5012, 0.8287, 0.6225], ["N", 0.1589, 0.3309, 0.6055], ["Zn", 0.1721, 0.1707, 0.6191], ["La", 0.4898, 0.3367, 0.6437], ["O", 0.1606, 0.083, 0.8565], ["O", 0.6644, 0.8363, 0.9659], ["Zn", 0.8625, 0.0925, 0.7132], ["Zn", 0.6569, 0.1538, 0.6221], ["Zn", 0.5228, 0.3123, 0.711], ["O", 0.9996, 0.4193, 0.6585], ["Zn", 0.0561, 0.358, 0.7241], ["O", 0.4293, 0.8192, 0.6602], ["Zn", 0.3203, 0.5011, 0.6208], ["Zn", 0.0002, 0.3502, 0.6213], ["Zn", 0.8411, 0.3429, 0.9483], ["O", 0.9532, 0.6982, 0.9166], ["O", 0.338, 0.1598, 0.6037], ["O", 0.8408, 0.6745, 0.725], ["Zn", 0.5239, 0.6237, 0.7606], ["O", 0.1911, 0.543, 0.707], ["O", 0.3402, 0.6709, 0.6029], ["O", 0.1669, 0.8341, 0.9654], ["Zn", 0.9168, 0.373, 0.8003], ["O", 0.7378, 0.0841, 0.6545], ["O", 0.0152, 0.2539, 0.7941], ["Zn", 0.6926, 0.9606, 0.8771], ["O", 0.8177, 0.1904, 0.8607], ["N", 0.664, 0.3324, 0.9606], ["O", 0.065, 0.7535, 0.6595], ["Zn", 0.5645, 0.9905, 0.6793], ["O", 0.8346, 0.1699, 0.6036], ["O", 0.643, 0.0297, 0.91], ["N", 0.7336, 0.2053, 0.7899], ["O", 0.6575, 0.3247, 0.6053], ["O", 0.0035, 0.5128, 0.9669], ["O", 0.5529, 0.6813, 0.7129], ["La", 0.8635, 0.9764, 0.6426], ["Zn", 0.1953, 0.1614, 0.6936], ["La", 0.0248, 0.1855, 0.9322], ["O", 0.5265, 0.1428, 0.6565], ["La", 0.0262, 0.6465, 0.7026], ["O", 0.3339, 0.1657, 0.9672], ["Zn", 0.6323, 0.164, 0.8795], ["La", 0.9734, 0.427, 0.872], ["Zn", 0.6585, 0.9966, 0.948], ["Zn", 0.3302, 0.8446, 0.8702], ["La", 0.1646, 0.6618, 0.9325]]}, "definitions": "The barrier for holes is the channel's valence edge less the insulator's, and that for electrons is the insulator's conduction edge less the channel's. By our own rule, the glass's valence edge passes over one filled level for every 20 anions, which in oxides usually puts it 0.2 to 0.7 eV under the highest, and with nitrogen can put it further. Its conduction edge passes over up to as many empty levels that are spread over fewer than ten atoms.", "run_times": ["r²SCAN and HSE06 on the channel's crystal (8 atoms): 8 s on 16 vCPUs (Intel Xeon).", "melt, quench and vibrations of the glass with PET-MAD, 6 runs (123 atoms): 1,294 to 2,253 s each on 4 vCPUs (Intel Xeon).", "r²SCAN relaxation of the glass in the DFT code, 6 runs (123 atoms): 204 to 698 s each on 16 vCPUs (AMD EPYC, Intel Xeon).", "levels of the glass in the DFT code, once with HSE06 and twice with dielectric-dependent PBE0, 6 runs (123 atoms): 551 to 966 s each on 16 vCPUs (AMD EPYC, Intel Xeon).", "melt and quench of the insulator on the channel with PET-MAD, 10 runs (295 atoms): 627 to 1,708 s each on 16 vCPUs (AMD EPYC, Intel Xeon).", "r²SCAN relaxation of the stack in the DFT code, 10 runs (391 atoms): 242 to 934 s each on 16 vCPUs (AMD EPYC, Intel Xeon)."]}